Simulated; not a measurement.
{"formula": "Ba2BiSbO6", "space_group": "R-3", "property": "effective masses", "method": {"name": "r²SCAN without spin–orbit coupling or phonons, as the bare bands' conductivity masses, averaged over each edge's carriers at 300 K", "program": "The DFT code and BoltzTraP2 26.3.1", "known_error": "Without spin–orbit coupling, masses in compounds of Tl, Pb, Bi, Po or At can be far off, and in our tests on two lead chalcogenides were about four times the measured ones or more."}, "notes": ["A carrier's mass is the harmonic mean over directions.", "The distance to the next band is the least at one k-point, among the states within 0.1 eV of the edge.", "Spin–orbit coupling on its heavy atoms can change the masses markedly.", "Coordinates of k are in the reciprocal axes of the conventional cell.", "The remaining notes are on the crystal's structure and ground state.", "With spin–orbit coupling a gap in r²SCAN is usually too narrow, so it needn't be nearer the real one than the gap without."], "structure": {"cell": {"a": 6.08, "c": 14.73}, "sites": [["Ba", "6c", 0, 0, 0.251], ["Bi", "3a", 0, 0, 0], ["Sb", "3b", 0, 0, 0.5], ["O", "18f", 0.027, 0.4679, 0.2448]], "relaxed_in": "r²SCAN", "starting_structure": "a measured one from the Crystallography Open Database"}, "values": {"electron_mass_mₑ": 0.37, "electron_masses_by_direction_mₑ": {"in the ab plane": 0.38, "along c": 0.36}, "electron_density_of_states_mass_mₑ": 0.77, "effective_density_of_conduction_states_at_300_K_per_cm3": 1.7e+19, "conduction_bottom_at": "zone-boundary point k = (0.5, 0, 0.5)", "distance_to_the_next_conduction_band_eV": 2.29, "hole_mass_mₑ": 0.81, "hole_masses_by_direction_mₑ": {"in the ab plane": 0.8, "along c": 0.82}, "hole_density_of_states_mass_mₑ": 3.0, "effective_density_of_valence_states_at_300_K_per_cm3": 1.3e+20, "valence_top_at": "zone-boundary point k = (0, 0.5, 1)", "distance_to_the_next_valence_band_eV": 1.08}, "ground_state": {"method": "r²SCAN", "program": "dft", "energy_above_hull_meV_per_atom": 0, "magnetic_order": "none"}, "notes_on_the_results": {"notes": ["The remaining notes are on the crystal's structure and ground state.", "Without spin–orbit coupling, a wide gap in r²SCAN of an oxide of Bi is typically within about 10% of the measured edge of absorption."]}, "run_times": {"this_property": ["r²SCAN single point with band energies, 2 runs (10 atoms, 4×4×4 k-mesh): 6 s (bands at 60 k-points) and 14 s (bands at 91 k-points) on 4 vCPUs.", "r²SCAN single point with band energies, 4 runs (10 atoms, 4×4×4 k-mesh): from 7 s (bands at 320 k-points) to 10 s (bands at 280 k-points) on 16 vCPUs (AMD EPYC), summing to 35 s.", "BoltzTraP2, band interpolation and Boltzmann transport (10 atoms, 2 bands, 653 irreducible k-points): 45 s on 4 vCPUs (AMD EPYC).", "Together these used 14 vCPU-minutes."]}}